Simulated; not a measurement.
{"formula": "Ag3BiCd2O6", "space_group": "C2/m", "property": "electric field gradients and quadrupole couplings", "method": {"name": "r²SCAN", "program": "dft", "known_error": "In our tests on 74 crystals, 83 quadrupole couplings of various elements lay typically 10% from the measured ones, and within 25% four times in five, though small ones can be far off."}, "notes": ["The gradients are for atoms at rest. Vzz is the tensor's principal value of largest size. A coupling is the size of eQVzz/h, for the isotope's tabulated quadrupole moment Q (Stone, IAEA, INDC(NDS)-0833, 2021, and for Bi arXiv:2503.19488). A site's number counts its element's sites in the structure's order. The gradients are calculated with harder PAW data than usual, which can change the gradients at elements other than Bi by about a tenth.", "Spin–orbit coupling is left out, which can move the gradients at and beside Bi. In our tests it moved some heavy elements' by next to nothing, and Bi's in Bi₂Se₃ by over half.", "The remaining notes are on the crystal's structure and ground state.", "r²SCAN puts Cu's and Ag's filled d levels too high, so such a compound's gap is typically 0.8 to 1.5 eV too narrow, and can close."], "structure": {"cell": {"a": 5.835, "b": 10.142, "c": 6.689, "beta": 107.87}, "sites": [["Ag", "2a", 0, 0, 0], ["Ag", "4g", 0, 0.3494, 0], ["Bi", "2d", 0, 0.5, 0.5], ["Cd", "4h", 0, 0.1669, 0.5], ["O", "4i", 0.1289, 0, 0.3253], ["O", "8j", 0.0924, 0.3453, 0.325]], "relaxed_in": "r²SCAN", "starting_structure": "a guess, made by putting other elements into another crystal's structure, and relaxing or resizing it with learned potentials"}, "values": {"sites": {"Ag1": {"Vzz_1e21_V_per_m2": -21.5, "asymmetry": 0.07}, "Ag2": {"Vzz_1e21_V_per_m2": -21.5, "asymmetry": 0.02}, "Bi": {"Vzz_1e21_V_per_m2": 9.24, "asymmetry": 0.01, "Vzz_axis": "at 58° to its shortest bond (to O)", "isotope": "209Bi", "quadrupole_coupling_size_MHz": 94.3, "highest_NQR_line_MHz": 15.7}, "Cd": {"Vzz_1e21_V_per_m2": 6.8, "asymmetry": 0.0}, "O1": {"Vzz_1e21_V_per_m2": 7.58, "asymmetry": 0.65, "isotope": "17O", "quadrupole_coupling_size_MHz": 4.69, "highest_NQR_line_MHz": 1.32}, "O2": {"Vzz_1e21_V_per_m2": 7.37, "asymmetry": 0.69, "isotope": "17O", "quadrupole_coupling_size_MHz": 4.56, "highest_NQR_line_MHz": 1.27}}}, "ground_state": {"method": "r²SCAN", "program": "dft", "energy_above_hull_meV_per_atom": 0, "magnetic_order": "none"}, "notes_on_the_results": {"notes": ["By Löwdin's projections, Bi's p orbital along the axis of Vzz holds 0.57 electrons, and the two across it 0.59 each on average. These counts move charge from anions to cations, so they compare only between sites with like neighbours, and to about 0.03 electron. So small an imbalance says little about the gradient.", "At Ag1, Ag2, Cd, O1 and O2, a coarser mesh of k-points may change the gradient by up to a quarter, or by 0.04 × 10²¹ V/m² where it is small."]}, "run_times": {"this_property": ["r²SCAN single point with electric field gradients, 2 runs (12 atoms, 800 eV cutoff): 19 s (567 k-points) and 34 s (1,089 k-points) on 16 vCPUs (AMD EPYC).", "r²SCAN single point (12 atoms, 567 k-points): 28 s on 16 vCPUs (Intel Xeon).", "Together these used 22 vCPU-minutes."]}}